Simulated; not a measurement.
{"formula": "H2SO4", "space_group": "C2/c", "property": "orbital make-up of the electronic states", "method": {"name": "r²SCAN+rVV10, with Löwdin's projections of the states", "program": "our DFT code", "known_error": "In our tests on 61 crystals, our DFT code and VASP agreed within 0.05 eV on a centre and 1 point on a share nine times in ten, but another choice of orbitals often changes a share by 10 to 60% of itself, and typically moves a centre by 0.1 eV, or by 0.3 for an early metal's d and 0.7 for a metal's p."}, "notes": ["Our DFT code projects the states on free atoms' orbitals, made orthogonal by Löwdin's method, and our own script averages over energy, so counts and shares are approximate.", "A shell's centre is the mean energy of the middle 80% of its filled states, over all its element's atoms, and its marks are the means around their 10% and 90% points. Its count includes its share of the bonds, so a formally empty shell has one too.", "Energies are from the valence-band top, and states are counted down to −12 eV. A shell may have gaps between its marks, so its centre is a mean and needn't be a level. Weight in a distant band can pull a mark far out, and the centre too.", "The shares of the highest filled and the lowest empty state are means over any states that are degenerate with them. Those within 0.3 eV can differ, since a flatter band nearby can outweigh that state.", "The remaining notes are on the crystal's structure and ground state.", "In a crystal of molecules, the gap in r²SCAN+rVV10 was typically 35 to 45% narrower than by G₀W₀ in our tests."], "caution": "Some of these results are doubtful; see the notes after them.", "structure": {"cell": {"a": 8.152, "b": 4.539, "c": 8.455, "beta": 111.9}, "sites": [["H", "8f", 0.1262, 0.1499, 0.132], ["S", "4e", 0, 0.4355, 0.25], ["O", "8f", 0.0049, 0.2284, 0.1066], ["O", "8f", 0.1611, 0.4011, 0.8209]], "relaxed_in": "r²SCAN+rVV10", "starting_structure": "a calculated one from the Materials Project"}, "values": {"filled_shells": {"H 1s": {"electrons_per_atom": 0.4, "centre_eV": -8.2, "lower_mark_eV": -10.3, "upper_mark_eV": -3.8}, "S 3p": {"electrons_per_atom": 1.3, "centre_eV": -6.24, "lower_mark_eV": -8.9, "upper_mark_eV": -2.9}, "O 2p": {"electrons_per_atom": 4.8, "centre_eV": -2.77, "lower_mark_eV": -7.7, "upper_mark_eV": -0.3}}, "shares_within_0.3_eV_of_the_valence_band_top_percent": {"O 2p": 98, "the rest": 1}, "shares_within_0.3_eV_of_the_conduction_band_bottom_percent": {"H 1s": 39, "O 2p": 11, "the rest": 50}, "shares_of_the_highest_filled_state_percent": {"O 2p": 98, "S 3p": 1, "the rest": 2}, "shares_of_the_lowest_empty_state_percent": {"H 1s": 40, "O 2p": 10, "the rest": 50}}, "ground_state": {"method": "r²SCAN+rVV10", "program": "our DFT code", "energy_above_hull_meV_per_atom": 0, "magnetic_order": "none"}, "notes_on_the_results": {"notes": ["What a shell has below the lowest energy that is counted, as in the 2s bands of N, O and F, is left out, so its count can be short. That limit may run through a band here, so the marks and centres of H 1s may depend on it.", "The rest of the states lies in shells that aren't named, such as most elements' outer s, or in no orbital, as between the atoms. At the conduction-band bottom it is so large that the named shells are a poor description."]}, "run_times": {"this_property": ["Our DFT code, r²SCAN+rVV10 single point with density of states (14 atoms, 7×7×7 k-mesh, 15×15×15 k-mesh for the density of states): 59 s on 16 vCPUs (Intel Xeon)."]}}